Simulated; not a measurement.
{"film": "amorphous In–Ga oxide (In:Ga = 1:5)", "defect": "one H in an oxygen vacancy", "method": "Plane-wave PAW DFT in VASP 6.6.1, with the potentials In_d, Ga_d_GW, Zn, O and H, at 450 eV, in a periodic amorphous cell of about 72 metal atoms, made self-consistent at the one k-point (¼, ¼, ¼). Each run begins with a rough one in PBEsol, which in a charged cell gives a BRMIX warning, as it starts from neutral atoms. Every run is a single point at a structure that r²SCAN relaxed in our DFT code, in a cell that a learned potential had quenched. A defect's structure is a minimum from a search about one site. It needn't be the lowest there, nor its charge the stable one. The cell has one defect for about 100 O, and a uniform background cancels any charge. Its O are matched to the perfect film's by the least movement, which also names any vacant site, and a distance from the defect is from the nearest of that site and its H. r²SCAN and LAK are meta-GGAs, and HSE06 is a screened hybrid. A shift is a core electron's binding energy, as XPS sees it, less its element's mean in the perfect cell. An initial-state shift has no hole, and is that of the depth of r²SCAN's 1s level, for the metals too. A shift with the hole comes from the cost in total energy of taking an electron from one atom's O 1s, In 3d, Ga 2p or Zn 2p shell and out of the cell, while the valence electrons relax, without spin, and the atoms and the other core electrons are held. That cost less the 1s level's depth is set against its mean over eight O, or two atoms of that metal, drawn at random from the perfect cell, and the difference is added to the initial-state shift. A defect's cell is aligned with the perfect one on the levels of the half of the atoms that lie furthest from the defect. The atoms described are any hydroxyl's O, the nearest metal to any H on metal and, where electrons are trapped, the nearby metal or pair of metals whose spheres gain most s electrons in r²SCAN. Beside an H, those must also match the metals that hold the electrons in our DFT code. If that leaves no O or no metal, the most changed one is added, which is that within 4 Å whose 1s level the defect moves most, up or down. In, Ga and Zn count as bonded to O within 2.65, 2.35 and 2.5 Å, and to H within 2.45, 2.2 and 2.25, and H to O within 1.3.", "film's_making": "The film is modelled by 8 cubic, periodic and stoichiometric cells of 180 atoms, with no surface and no hydrogen of their own. A learned potential cooled each from a melt, at 10 K/ps from 1,900 to 700 K, at no pressure. r²SCAN relaxed the cells to zero pressure, though a cube keeps a shear stress of about 1 GPa, and aged them: it put a vacancy (neutral, and +2) or a proton at each O, or a hydride beside each metal atom, relaxed, undid that and relaxed again, and kept any form that was over 0.04 eV lower with no O–O or metal–metal bond. A wider search can still find lower ones. A sputtered or ALD film isn't made so, and its structure may differ.", "known_errors": "An initial-state shift can have the wrong sign beside a defect: in our first 450 or so defects, r²SCAN's hole added 0.4 to 1.0 eV at a hydroxyl, and took 0.3 to 1.0 eV from a metal with trapped electrons, 0.2 ± 0.1 from a hydride's metal and 0.1 ± 0.2 from an O beside a vacancy. Beside a charged defect that was alone, with no free carriers, the shifts would be roughly 0.2 eV higher for each positive charge and lower for each negative one, which can be 100% of them, and that isn't added. The few drawn atoms leave the zero of the shifts with a hole unsure by about 0.04 eV, or 8% of a shift of 0.5 eV. In five defects' cells, a cutoff of 600 eV or four k-points moved r²SCAN's shifts by at most 0.01 eV, or 2% of their mean size. Between gases, such shifts were within about 5% of those of PySCF with all electrons, though each metal had only two or three gases. No larger cell was tried, and no second code has repeated a film.", "lab_check": "Against hydroxyls' measured O 1s shifts in eight crystalline hydroxides and oxyhydroxides, r²SCAN's were 14% (0.16 eV) off on average, mostly too small, which passes our bar of 25%. LAK's and HSE06's were 12% off. In amorphous InGaZnO₄, ZnGa₂O₄ and ZnAl₂O₄, seven separations of O 1s from a metal's line, less the same in that metal's own oxide, were 92% (0.23 eV) off in r²SCAN, which misses that bar, though the sources themselves scatter by 0.1 to 0.3 eV. The shifts of metal–metal bonds in GaSe and InSe had the right sign and were 33% too small, but are too few for a test. No shift at a vacancy or a hydride was checked.", "series": "XPS shifts: single H atoms in oxygen vacancies in amorphous In–Ga oxide (In:Ga = 1:5)", "cell": {"name": "cell 1, site 151, from a later search", "atoms_with_no_defect": "In12 Ga60 O108", "side_Å": 12.97, "film's_density_g/cm³": 5.5}, "charge": "−1", "hydrogen_is": "H on metal", "metals_about_the_vacant_site_in_the_perfect_film": "Ga3", "atoms_within_4_Å_of_the_defect_or_described_below,_by_their_numbers_in_this_cell,_xyz_in_Å": "the vacant site: -0.36 0.39 -2.17; H 179: 0.00 0.00 0.00; Ga 55: 0.38 1.70 -2.27; Ga 58: -1.46 0.28 -3.26; Ga 71: -1.05 -0.98 -0.66; O 79: -2.15 -1.27 -2.25; O 98: -2.42 0.20 0.29; Ga 46: -1.57 1.82 0.68; O 168: 0.41 -2.03 -1.49; O 176: -0.43 2.49 -0.67; O 76: -2.85 1.58 -2.44; O 154: -0.75 -1.09 -4.53; O 156: 2.45 -1.23 0.69; O 85: -1.43 -2.48 0.45; O 165: 2.15 1.73 -2.91; O 127: -0.78 1.72 2.37; O 170: -0.34 3.20 -3.44; Ga 57: 2.08 -2.29 -0.76; In 3: 0.90 -2.27 -3.44; O 118: -1.63 1.50 -4.95; Ga 53: -1.09 -2.38 2.23; Ga 56: -2.16 3.21 -2.98; O 122: 3.09 1.48 -0.45; Ga 50: 1.07 2.03 2.76; Ga 64: 3.47 0.26 0.96; O 92: 1.87 -1.00 -4.73; O 125: 2.72 1.55 2.02; O 126: 0.63 -2.32 2.86; O 162: 0.78 0.36 3.70; Ga 51: -0.21 2.69 -5.23; O 174: -1.97 -1.02 3.17; Ga 49: 0.46 -0.37 -5.92; Ga 29: 2.51 3.01 0.48", "about_this_form": ["Its H is bonded as at charge +1, and metals nearby trap the two further electrons. Except in Ga-rich films with no In, such forms nearly always lie over their site's form at +1 in HSE06, even with the Fermi level at the conduction edge."], "atoms": [{"line": "O 1s of atom 98", "is": "the most changed O within 4 Å", "neighbours_(and_how_many_O_each_metal_has)": "Ga at 1.84 Å (5 O), Ga at 1.88 Å (4 O), Ga at 2.05 Å (4 O)", "from_the_defect_Å": 2.45, "in_the_perfect_film": "Ga at 1.89 Å (4 O), Ga at 1.91 Å (5 O), Ga at 1.97 Å (5 O)", "moved_from_there_Å": 0.19, "initial-state_shift_in_r²SCAN_eV": -0.07, "of_which_the_change_from_the_perfect_film_eV": -0.73, "shift_with_the_hole_eV": {"r²SCAN": -0.14, "LAK": -0.14, "HSE06": -0.15}}, {"line": "Ga 2p of atom 71", "is": "the nearest metal to an H on metal", "neighbours": "O at 1.91, 1.96, 1.98 and 2.05 Å; H at 1.58 Å; nearest metal Ga at 2.91 Å", "from_the_defect_Å": 1.58, "in_the_perfect_film": "O at 1.91, 1.92, 1.97, 1.97 and 1.98 Å; nearest metal Ga at 2.79 Å", "moved_from_there_Å": 0.34, "initial-state_shift_in_r²SCAN_eV": -0.08, "of_which_the_change_from_the_perfect_film_eV": -0.55, "shift_with_the_hole_eV": {"r²SCAN": -0.27, "LAK": -0.26, "HSE06": -0.29}}, {"line": "Ga 2p of atom 55", "is": "a metal with a share of the trapped electrons", "neighbours": "O at 1.88, 1.97 and 2.03 Å; nearest metal Ga at 2.52 Å", "from_the_defect_Å": 1.51, "in_the_perfect_film": "O at 1.84, 1.91, 1.92, 1.97 and 2.17 Å; nearest metal Ga at 2.97 Å", "moved_from_there_Å": 0.47, "s_electrons_gained_in_r²SCAN": 0.14, "initial-state_shift_in_r²SCAN_eV": 0.1, "of_which_the_change_from_the_perfect_film_eV": 0.01, "shift_with_the_hole_eV": {"r²SCAN": -0.37, "LAK": -0.37, "HSE06": -0.37}}, {"line": "Ga 2p of atom 58", "is": "a metal with a share of the trapped electrons", "neighbours": "O at 1.97, 2.00, 2.08 and 2.10 Å; nearest metal Ga at 2.52 Å", "from_the_defect_Å": 1.55, "in_the_perfect_film": "O at 1.90, 1.95, 1.98, 1.98 and 1.98 Å; nearest metal Ga at 2.79 Å", "moved_from_there_Å": 0.37, "s_electrons_gained_in_r²SCAN": 0.11, "initial-state_shift_in_r²SCAN_eV": 0.25, "of_which_the_change_from_the_perfect_film_eV": -0.1, "shift_with_the_hole_eV": {"r²SCAN": -0.22, "LAK": -0.2, "HSE06": -0.23}}], "other_atoms_within_4_Å": {"columns": "the atom (and its neighbours), its distance from the defect in Å, its initial-state shift in r²SCAN, and the change in that from the perfect film, in eV", "rows": ["O 79 (Ga3) 2.44 0.16 -0.10", "Ga 46 (4 O) 2.50 -0.13 -0.09", "O 168 (InGa2) 2.55 -0.28 -0.30", "O 176 (Ga3) 2.59 -0.19 -0.03", "O 76 (Ga3) 2.78 -0.19 -0.22", "O 154 (InGa3) 2.81 0.09 -0.09", "O 156 (Ga3) 2.82 0.02 -0.12", "O 85 (Ga3) 2.90 0.75 0.00", "O 165 (InGa2) 2.94 -0.54 0.05", "O 127 (Ga3) 3.03 -0.22 -0.06", "O 170 (Ga3) 3.08 0.22 -0.29", "Ga 57 (4 O) 3.19 -0.21 -0.11", "In 3 (5 O) 3.21 0.20 -0.12", "O 118 (Ga3) 3.25 0.07 -0.29", "Ga 53 (4 O) 3.44 0.21 -0.04", "Ga 56 (4 O) 3.44 -0.05 -0.18", "O 122 (Ga3) 3.46 -0.28 -0.18", "Ga 50 (5 O) 3.60 -0.60 -0.08", "Ga 64 (4 O) 3.61 -0.62 -0.15", "O 92 (In2Ga2) 3.66 0.06 -0.03", "O 125 (Ga3) 3.73 -0.71 -0.15", "O 126 (InGa2) 3.73 0.30 -0.02", "O 162 (Ga3) 3.80 -0.34 0.01", "Ga 51 (4 O) 3.83 0.41 -0.17", "O 174 (Ga3) 3.87 0.74 0.01", "Ga 49 (5 O) 3.90 0.34 -0.01", "Ga 29 (5 O) 3.95 -0.31 -0.23"]}, "initial-state_shifts_in_r²SCAN_of_the_cell's_107_O": {"mean_change_from_the_perfect_film_of_the_18_within_4_Å_eV": -0.14, "greatest_eV": {"here": 0.76, "at_the_same_sites_in_the_perfect_film": 0.75}, "number_over_+0.8_eV": {"here": 0, "at_the_same_sites_in_the_perfect_film": 0}}, "rough_addition_to_the_shifts_beside_the_defect_if_it_were_alone,_with_no_background_or_free_carriers,_as_a_point_charge_in_the_film's_calculated_static_permittivity_eV": -0.22, "mean_seconds_for_one_hole_on_16_vCPUs,_with_the_last_two_starting_from_r²SCAN's_orbitals": {"the start in PBEsol": 276, "r²SCAN": 398, "LAK": 442, "HSE06": 3003}, "run_times": ["r²SCAN ground state, with core levels and field gradients, in VASP, 2 runs (180 atoms): 590 to 886 s each on 16 vCPUs (AMD EPYC, Intel Xeon).", "single points with a core hole in r²SCAN, then LAK, then HSE06, in VASP, 4 runs (180 atoms): 3,306 to 5,124 s each on 16 vCPUs (AMD EPYC, Intel Xeon).", "LAK ground state, with core levels and field gradients, in VASP (180 atoms): 642 s on 16 vCPUs (Intel Xeon).", "HSE06 ground state, with core levels and field gradients, in VASP (180 atoms): 4,681 s on 16 vCPUs (AMD EPYC)."]}